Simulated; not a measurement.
{"formula": "MgPt2Zn6", "space_group": "C2/m", "property": "Bader charges", "method": {"name": "r²SCAN, with Bader's analysis of the density", "program": "our DFT code", "known_error": "In our tests on over 100 crystals, our DFT code's and VASP's mean charges of an element differed by 0.01 e in the median, and by about 0.3 e at most, in perchlorates, where our DFT code's match a calculation with all the electrons."}, "notes": ["Sites are numbered by element in the order of the structure's list, and are given only where an element's atoms differ by 0.05 e or more.", "A Bader charge is not an oxidation state: in a salt it's usually smaller, and in an alloy it also counts how the atoms share the space.", "Our own script averages the atoms' charges, and gives any maximum of the density on a bond between two like atoms of a non-metal or metalloid to those atoms.", "Electrons between the atoms, as in an electride, count as an atom's unless the density has a maximum there.", "The values leave out spin–orbit coupling."], "caution": "The crystal's structure or ground state is in some doubt; see the notes after the results.", "structure": {"cell": {"a": 8.737, "b": 3.787, "c": 8.244, "beta": 70.78}, "sites": [["Mg", "2a", 0, 0, 0], ["Pt", "4i", 0.3284, 0, 0.2252], ["Zn", "4i", -0.0021, 0, 0.3375], ["Zn", "4i", 0.3353, 0, 0.8828], ["Zn", "4i", 0.3322, 0, 0.5539]], "relaxed_in": "r²SCAN", "starting_structure": "a calculated one from the Alexandria database"}, "values": {"mean_charges_e": {"Mg": 1.61, "Pt": -1.39, "Zn": 0.19}, "charges_of_unlike_sites_e": {"Zn1": 0.16, "Zn2": 0.12, "Zn3": 0.3}, "mean_basin_volumes_Å3": {"Mg": 5.2, "Pt": 22.5, "Zn": 13.1}}, "ground_state": {"method": "r²SCAN", "program": "our DFT code", "energy_above_hull_meV_per_atom": 32, "magnetic_order": "none"}, "notes_on_the_results": {"notes": ["The remaining notes are on the crystal's structure and ground state.", "The crystal's relaxation moved far from the starting structure."]}, "run_times": {"this_property": ["Our DFT code, r²SCAN single point with Bader charges (9 atoms, 720 k-points): 14 s on 16 vCPUs (AMD EPYC)."]}}